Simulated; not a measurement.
{"formula": "SrMg14FeO16", "space_group": "Pmmm", "property": "band gap", "method": {"name": "HSE06, without phonons or spin–orbit coupling", "program": "dft", "known_error": "In our tests on 44 magnetic insulators of 3d metals, HSE06 missed the measured gap, mostly an edge of absorption, by 0.7 eV on average, and was usually too wide."}, "notes": ["Excitations within a partly filled d shell can absorb light far below this gap.", "The remaining notes are on the crystal's structure and ground state.", "r²SCAN+U can choose the wrong magnetic order, or give one to a crystal that really has none."], "caution": "The crystal's structure or ground state is in some doubt; see the notes after the results.", "values": {"band_gap_eV": 3.03, "gap_type": null, "least_direct_gap_eV": null, "sizes_of_the_largest_moments_within_atomic_spheres_μB": {"Fe": 3.32}}, "structure": {"cell": {"a": 4.359, "b": 8.539, "c": 8.596}, "sites": [["Sr", "1a", 0, 0, 0], ["Mg", "1c", 0, 0, 0.5], ["Mg", "1g", 0, 0.5, 0.5], ["Mg", "2o", 0.5, 0.2597, 0], ["Mg", "2p", 0.5, 0.2519, 0.5], ["Mg", "2s", 0.5, 0, 0.26], ["Mg", "2t", 0.5, 0.5, 0.2507], ["Mg", "4u", 0, 0.2559, 0.2578], ["Fe", "1e", 0, 0.5, 0], ["O", "1b", 0.5, 0, 0], ["O", "1d", 0.5, 0, 0.5], ["O", "1f", 0.5, 0.5, 0], ["O", "1h", 0.5, 0.5, 0.5], ["O", "2m", 0, 0.2704, 0], ["O", "2n", 0, 0.2528, 0.5], ["O", "2q", 0, 0, 0.2717], ["O", "2r", 0, 0.5, 0.2621], ["O", "4v", 0.5, 0.2501, 0.2496]], "relaxed_in": "r²SCAN+U (U = 2.5 eV on Fe)", "starting_structure": "a calculated one from the Materials Project"}, "ground_state": {"method": "r²SCAN+U", "program": "dft", "energy_above_hull_meV_per_atom": 110, "band_gap_eV": 2.73, "magnetic_order": "antiferromagnetic"}, "notes_on_the_results": {"notes": ["Whether the gap is direct is left open, since the calculated cell, of 64 atoms, is nearly 32 copies of a smaller one, whose bands it folds together.", "The remaining notes are on the crystal's structure and ground state.", "The lowest calculated mixture of competing phases rests on the fitted energy of Fe, with which that metal's compounds are usually off by 0.1 eV for each of its atoms, and seldom by over 0.3. Alloys and other metal-rich compounds of Fe are left out in r²SCAN+U, and one of them might lower the mixture."]}, "run_times": {"this_property": ["HSE06 single point (64 atoms, 2×2×2 k-mesh, spin-polarised): 42 s on 16 vCPUs (AMD EPYC).", "HSE06 single point (64 atoms, 2×2×2 k-mesh, spin-polarised): 36 s on 32 vCPUs (AMD EPYC).", "PBEsol+U single point, 2 runs (64 atoms, 9 k-points, spin-polarised): 19 to 23 s each on 4 vCPUs (AMD EPYC).", "PBEsol+U search for the lowest filling of the orbitals (64 atoms, 9 k-points, spin-polarised, light settings): 62 s on 16 vCPUs (AMD EPYC).", "Together these used 50 vCPU-minutes."]}}